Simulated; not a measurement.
{"formula": "HoPdTl", "space_group": "P-62m", "property": "Bader charges", "method": {"name": "r²SCAN, with Bader's analysis of the density", "program": "our DFT code", "known_error": "In our tests on ten compounds of lanthanides with 4f in the core, our DFT code's charge on the lanthanide was 0.03 to 0.08 e higher than VASP's, and no other element's differed by more."}, "notes": ["Sites are numbered by element in the order of the structure's list, and are given only where an element's atoms differ by 0.05 e or more.", "A Bader charge is not an oxidation state: in a salt it's usually smaller, and in an alloy it also counts how the atoms share the space.", "Our own script averages the atoms' charges, and gives any maximum of the density on a bond between two like atoms of a non-metal or metalloid to those atoms.", "Electrons between the atoms, as in an electride, count as an atom's unless the density has a maximum there.", "The values leave out spin–orbit coupling.", "The remaining notes are on the crystal's structure and ground state.", "Ho is calculated as trivalent, with its 4f electrons held in the core, so their moment and levels are left out. Its PAW file is pslibrary's, regenerated with an added f projector that was set by agreement with VASP.", "The ground state's values with spin–orbit coupling are our DFT code's without it, plus the changes that VASP finds in r²SCAN, since our DFT code can't add it with our PAW files that hold 4f electrons in the core."], "caution": "The crystal's structure or ground state is in some doubt; see the notes after the results.", "values": {"mean_charges_e": {"Ho": 1.61, "Pd": -1.1, "Tl": -0.51}, "charges_of_unlike_sites_e": {"Pd1": -0.73, "Pd2": -1.28}, "mean_basin_volumes_Å3": {"Ho": 16.8, "Pd": 23.1, "Tl": 25.3}}, "structure": {"cell": {"a": 7.804, "c": 3.706}, "sites": [["Ho", "3f", 0.4017, 0, 0], ["Pd", "1a", 0, 0, 0], ["Pd", "2d", "1/3", "2/3", 0.5], ["Tl", "3g", 0.7302, 0, 0.5]], "relaxed_in": "r²SCAN", "starting_structure": "a measured one from the Crystallography Open Database"}, "ground_state": {"method": "r²SCAN", "program": "our DFT code", "energy_above_hull_meV_per_atom": 0, "magnetic_order_without_4f_moments": "none"}, "notes_on_the_results": {"notes": ["The remaining notes are on the crystal's structure and ground state.", "Learned potentials relaxed some other structures of this formula and put them higher, and DFT didn't calculate them, so one may still be lower."]}, "run_times": {"this_property": ["Our DFT code, r²SCAN single point with Bader charges (9 atoms, 686 k-points): 52 s on 4 vCPUs (AMD EPYC)."]}}